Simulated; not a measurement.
{"formula": "C18H21O6P", "space_group": "P1", "property": "Bader charges", "method": {"name": "r²SCAN+rVV10, with Bader's analysis of the density", "program": "our DFT code", "known_error": "In our tests on over 100 crystals, our DFT code's and VASP's mean charges of an element differed by 0.01 e in the median, and by about 0.3 e at most, in perchlorates, where our DFT code's match a calculation with all the electrons."}, "notes": ["Sites are numbered by element in the order of the structure's list, and are given only where an element's atoms differ by 0.05 e or more.", "A Bader charge is not an oxidation state: in a salt it's usually smaller, and in an alloy it also counts how the atoms share the space.", "Our own script averages the atoms' charges, and gives any maximum of the density on a bond between two like atoms of a non-metal or metalloid to those atoms.", "The remaining notes are on the crystal's structure and ground state.", "In a crystal of molecules, the gap in r²SCAN+rVV10 was typically 35 to 45% narrower than by G₀W₀ in our tests."], "caution": "The crystal's structure or ground state is in some doubt; see the notes after the results.", "values": {"mean_charges_e": {"C": 0.16, "H": 0.06, "P": 3.58, "O": -1.29}, "charges_of_unlike_sites_e": {"C1": -0.01, "C2": 0.43, "C3": -0.05, "C4": 0.44, "C5": -0.05, "C6": 0.0, "C7": -0.04, "C8": -0.05, "C9": -0.04, "C10": -0.05, "C11": -0.01, "C12": 0.38, "C13": -0.02, "C14": 1.61, "C15": 0.42, "C16": -0.02, "C17": 0.07, "C18": -0.13, "H1": 0.02, "H2": 0.07, "H3": 0.02, "H4": 0.03, "H5": 0.07, "H6": 0.06, "H7": 0.03, "H8": 0.05, "H9": 0.03, "H10": 0.06, "H11": 0.07, "H12": 0.09, "H13": 0.1, "H14": 0.13, "H15": 0.08, "H16": 0.13, "H17": 0.05, "H18": 0.09, "H19": 0.03, "H20": 0.03, "H21": 0.05, "O1": -1.38, "O2": -1.24, "O3": -1.15, "O4": -1.52, "O5": -1.1, "O6": -1.38}, "mean_basin_volumes_Å3": {"C": 9.8, "H": 6.5, "P": 3.6, "O": 15.7}}, "structure": {"cell": {"a": 7.116, "b": 7.706, "c": 8.388, "alpha": 70.85, "beta": 87.49, "gamma": 77.8}, "sites": [["C", "1a", 0, 0, 0], ["C", "1a", -0.068, 0.9475, 0.1784], ["C", "1a", 0.0163, 0.3063, 0.3745], ["C", "1a", 0.0665, 0.5332, 0.7162], ["C", "1a", 0.0831, 0.3561, 0.2097], ["C", "1a", 0.1628, 0.6588, 0.7741], ["C", "1a", 0.1232, 0.1528, 0.4991], ["C", "1a", 0.2525, 0.2526, 0.17], ["C", "1a", 0.2921, 0.0493, 0.4584], ["C", "1a", 0.3569, 0.098, 0.2941], ["C", "1a", 0.492, 0.4547, 0.4427], ["C", "1a", 0.5511, 0.8584, 0.9646], ["C", "1a", 0.6039, 0.7425, 0.8713], ["C", "1a", 0.5939, 0.359, 0.6113], ["C", "1a", 0.6165, 0.572, 0.1454], ["C", "1a", 0.644, 0.5561, 0.9889], ["C", "1a", 0.6492, 0.4327, 0.3167], ["C", "1a", 0.8349, 0.4219, 0.4169], ["H", "1a", -0.0118, 0.1518, 0.95], ["H", "1a", 0.0027, 0.4771, 0.1135], ["H", "1a", 0.0819, 0.8032, 0.7269], ["H", "1a", 0.1499, 0.9314, 0.9949], ["H", "1a", 0.0746, 0.1152, 0.6276], ["H", "1a", 0.0212, 0.9815, 0.2619], ["H", "1a", 0.1711, 0.6153, 0.9116], ["H", "1a", 0.1467, 0.388, 0.758], ["H", "1a", 0.309, 0.6523, 0.7288], ["H", "1a", 0.3036, 0.2931, 0.0418], ["H", "1a", 0.3747, 0.93, 0.5547], ["H", "1a", 0.3705, 0.393, 0.4333], ["H", "1a", 0.437, 0.6022, 0.4305], ["H", "1a", 0.509, 1.0089, 0.933], ["H", "1a", 0.4874, 0.0133, 0.2659], ["H", "1a", 0.6165, 0.7826, 0.7359], ["H", "1a", 0.6654, 0.2939, 0.3028], ["H", "1a", 0.6859, 0.4265, 0.9605], ["H", "1a", 0.9109, -0.0392, 0.9203], ["H", "1a", 0.7822, 1.0161, 0.1852], ["H", "1a", 0.9189, 0.5387, 0.7581], ["P", "1a", 0.8752, 0.6499, 0.4224], ["O", "1a", 0.0662, 0.5952, 0.5324], ["O", "1a", 0.529, 0.3067, 0.7496], ["O", "1a", 0.5567, 0.7567, 0.1322], ["O", "1a", 0.7079, 0.7559, 0.4846], ["O", "1a", 0.7883, 0.333, 0.5918], ["O", "1a", 0.9435, 0.7449, 0.2397]], "relaxed_in": "r²SCAN+rVV10", "starting_structure": "a measured one from the Crystallography Open Database"}, "ground_state": {"method": "r²SCAN+rVV10", "program": "our DFT code", "energy_above_hull_meV_per_atom": 200, "magnetic_order": "none"}, "notes_on_the_results": {"notes": ["The basins leave out 3% of the cell, where the density is under 0.001 electrons per bohr³.", "The remaining notes are on the crystal's structure and ground state.", "The crystal's relaxation moved far from the starting structure."]}, "run_times": {"this_property": ["Our DFT code, r²SCAN+rVV10 single point with Bader charges (46 atoms, 96 k-points): 48 s on 16 vCPUs (AMD EPYC)."]}}